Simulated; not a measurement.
{"reaction": "[Pd(C₂H₈N₂)(H₂O)₂]²⁺ ⇌ [Pd(C₂H₈N₂)(OH)(H₂O)]⁺ + H⁺", "what": "Loss of a proton from Pd(II) with 1 × ethylenediamine, at a net charge of +2", "ligand": {"name": "ethylenediamine", "as_a_neutral_molecule": "C₂H₈N₂", "SMILES_without_its_movable_protons,_and_with_its_donors_numbered": "[NH2:1]CC[NH2:2]"}, "about": "An equilibrium in water at 25 °C and infinite dilution, of the sort that decides what wet etches, cleans and polishes dissolve and keep in solution. A complex here has one central atom, and is given in its lowest form found, with whatever number of bound waters that has. Ions and ligands are crossed to fill series, so many of these species would really precipitate, polymerise or react further, or form too slowly to be seen, and none of that is considered.", "series": ["Loss of a proton from M(II) with 1 × ethylenediamine, at a net charge of +2", "Loss of a proton from Pd(II) with 1 × L, at a net charge of +2", "Loss of a proton from Pd(II) with n × ethylenediamine, at a net charge of +2", "Loss of a proton from Pd(II) with 1 × ethylenediamine, at a net charge of q"], "method": {"solvent": "There are two models of the water, both inside a continuum. The fuller one gives each solute 12 explicit outer waters, beyond any that are bound to its centre. The other has no outer waters. The continuum has no hydrogen bonds, and hydrates small or highly charged ions too weakly, so without outer waters a reaction that neutralises charge is often too favourable by many powers of ten.", "structures": "The learned potential OrbMol-v2, with a cheap continuum and corrections from DFT, searched the number of bound waters, the donors, the protons' places, the shape and the conformation. The lowest forms were then relaxed in B3LYP-D4 by PySCF, in C-PCM water with SMD's radii, with def2-SVP on H to F, def2-TZVP on heavier atoms (less the main groups' f functions), and diffuse functions on N, chalcogens and halogens. They were ranked by their free energy in ωB97M-V, the main method, less 8 kJ/mol for each bound water, which is our estimate of its gain from outer waters. The lowest was given outer waters, as were any close second and any likely form with one or two more bound waters, which may last only among outer ones. The lowest of those was then taken, by that method and the potential's vibrations, or by DFT's own where those were in doubt. It's used in every method. The model with no outer waters uses the form from which that cluster was begun, which needn't be its own lowest. Except under its clusters, a species is described below as it is with no outer waters.", "outer_waters": "The learned potential searched about 250 arrangements of the outer waters on that form, and B3LYP-D4 relaxed the whole of the likeliest cluster in which the solute keeps its protons and ligands. Its vibrations are from one-sided differences of DFT's forces, less the potential's estimate of their anharmonic error. A solute X has the chemical potential of X(H₂O)₁₂, less that of (H₂O)₁₂ at a twelfth of the liquid's concentration. One minimum so stands for the liquid's many arrangements. Bound waters may come off as it relaxes, which leaves more than 12 outer ones, and those further ones are subtracted at water's own chemical potential. The solute's conformation isn't searched again among the waters, so it may keep an inner hydrogen bond that they would really open. A free ligand, or an ion with only water's ligands, usually has the mean of two or three independent searches. Any CCSD(T) value with outer waters is ωB97M-V's, plus what CCSD(T) changes in the reaction without them, in which each proton is for this counted as H₃O⁺ less H₂O. There is none if a species has another form among the waters.", "free_energies": "All methods share the terms for nuclear motion: a rigid rotor with B3LYP-D4's unscaled harmonic vibrations, from differences of its forces, with Grimme's free-rotor entropy for modes under about 100 cm⁻¹. Small imaginary wavenumbers, which waters' nearly free turns often give, count as real. The terms include the spin's multiplicity and the symmetry number, which for a complex and its clusters is that of its donors on the nearest ideal polyhedron, halved if it's chiral and its ligand isn't. A linear complex has the whole molecule's, if that is larger. Other forms, conformers and orbital degeneracy aren't counted. Solutes are at 1 mol/L, and water is the pure liquid.", "energies": "Final energies are single points by PySCF, in the def2-TZVPD basis with density fitting, in SMD's continuum of water at 25 °C, with SMD18's radii for Br and I and at least 2 Å for each metal. Elements past Kr have def2's scalar-relativistic core potentials, and there is no other relativity, no spin–orbit coupling and no counterpoise correction. The second continuum is C-PCM, with 1.2 times the van der Waals radii (1.32 Å for H, and at least 2.4 Å for metals) and no surface tensions. The values in a vacuum are on the same structures. There most ions with two or more negative charges don't bind their last electrons, which only the basis holds in. CCSD(T) is a composite estimate of its basis limit in a vacuum, with ωB97M-V's solvation energy added: Hartree–Fock in quadruple zeta, MP2's correlation extrapolated from triple and quadruple zeta (both by PySCF), and Psi4's DLPNO-CCSD(T) less its local MP2 in triple zeta, with its normal cut-offs, but for a tight one on pairs and looser ones on triples. The bases are jun-cc-pV(n+d)Z for H, B to F and Al to Cl, cc-pwCVnZ for the d block, and aug-cc-pwCVnZ less its highest diffuse shell for the heavier p block, with core potentials from Cu on. The d block's outer cores and the heavier p block's d shells are correlated, and other cores are frozen. On 14 small reactions of ours, the local approximation was 0.014 eV (0.6% of their mean size) from canonical CCSD(T) on average, and at most 0.04 eV (3%), and bound every complex a little too weakly.", "water": "With outer waters, a water molecule's chemical potential is the step from (H₂O)₁₂ to (H₂O)₁₃, by the means of about 16 searches of each. Without them, it's that of one molecule in the continuum, at 55.34 mol/L.", "protons": "With outer waters, the proton's chemical potential is calculated, as the step from (H₂O)₁₂ to H⁺(H₂O)₁₂. Without them it isn't calculated: its hydration free energy is −1112.5 kJ/mol, which Tissandier and colleagues derived from measurements (as given by Kelly, Cramer and Truhlar, J. Phys. Chem. B 111, 408).", "properties": "Charges, spins and Wiberg's bond orders are of ωB97M-V's orbitals in SMD, in intrinsic atomic orbitals that are built on the free atoms' Hartree–Fock orbitals. The frontier levels are that calculation's too, where the lowest empty one is often a diffuse state, and the dipole is about the centre of mass.", "tests": "Of 464 species that were searched again with twice the starts, 13 came out over 14 kJ/mol lower with outer waters, which is 2.5 powers of ten in a constant, and 13 as much higher. The largest fall was 25 kJ/mol. Of 925 searches of outer waters on ions that had several, 1 ended over 25 kJ/mol above their middle one, or the lower of two. Such a stray is left out, but wouldn't be noticed in a complex with a ligand, which nearly always has only one. In 189 reactions with no outer waters, ωB97M-V/def2-QZVPPD was 2.9 kJ/mol from the main method on average (4.2% of their free energies' mean size). In 189 reactions with no outer waters, ωB97M-V by Psi4 was 0.9 kJ/mol from the main method on average (1.3% of their free energies' mean size).", "runs": "The runs below include those on rival forms, whose warnings needn't apply to the forms that are used."}, "doubts": ["Some of these results are doubtful; see the notes after them."], "results": [{"model": "with 12 outer waters", "equation": "[Pd(C₂H₈N₂)(H₂O)₂]²⁺ ⇌ [Pd(C₂H₈N₂)(OH)(H₂O)]⁺ + H⁺", "known_error": "Against 183 pKa values of complexes and oxoacids that were measured, or follow from measured constants, ωB97M-V's values with 12 outer waters were 1.6 powers of ten off on average (26% of their mean size), with a mean error of −0.3. The other methods' average misses were: PBE0-D3(BJ) 2.2, r²SCAN-D4 2.6, CCSD(T) 2.1 (on 81). Between like-charged cases that differ only in the ion or the ligand, the 1548 changes were off by 55% of their measured mean size, and 90% of the 1221 of a power of ten or more had the right sign. Within one oxidation state, the 563 changes were off by 80% of their measured mean size, and 85% of the 362 of a power of ten or more had the right sign. The check of ωB97M-V, whose marks were 2 powers of ten, 50% and 85%, was missed. For the 27 with this case's charges, the mean error was −0.4, with a standard deviation of 1.6. For the 4 with this ion, the mean error was +1.4. Too few have this ligand to give an error for those.", "scatter": "Independent searches of one solute's outer waters scatter by about 6 kJ/mol, which here is a standard deviation of about 1.4 in the value.", "pKa": {"ωB97M-V": 5.5, "PBE0-D3(BJ)": 3.3, "r²SCAN-D4": 2.5, "CCSD(T)": 5.0}, "agreement": "The 4 methods agree in sign, and span 3.0, or 55% of ωB97M-V's value. They share the structures and the model of the water, whose errors aren't in that spread."}, {"model": "with no outer waters", "equation": "[Pd(C₂H₈N₂)(H₂O)₂]²⁺ ⇌ [Pd(C₂H₈N₂)(OH)(H₂O)]⁺ + H⁺", "known_error": "Against 184 pKa values of complexes and oxoacids that were measured, or follow from measured constants, ωB97M-V's values with no outer waters were 3.7 powers of ten off on average (61% of their mean size), with a mean error of −1.6. The other methods' average misses were: PBE0-D3(BJ) 3.7, r²SCAN-D4 3.6, LC-ωPBE-D3(BJ) 3.8, CCSD(T) 4.3 (on 98). Between like-charged cases that differ only in the ion or the ligand, the 1583 changes were off by 91% of their measured mean size, and 87% of the 1256 of a power of ten or more had the right sign. Within one oxidation state, the 564 changes were off by 118% of their measured mean size, and 85% of the 363 of a power of ten or more had the right sign. The check of ωB97M-V, whose marks were 2 powers of ten, 50% and 85%, was missed. For the 27 with this case's charges, the mean error was −3.1, with a standard deviation of 2.6. For the 4 with this ion, the mean error was −1.4. Too few have this ligand to give an error for those.", "pKa": {"ωB97M-V": 3.0, "PBE0-D3(BJ)": 5.3, "r²SCAN-D4": 3.3, "LC-ωPBE-D3(BJ)": 5.8, "CCSD(T)": 4.1}, "agreement": "The 5 methods agree in sign, and span 2.8, or 93% of ωB97M-V's value. They share the structures and the model of the water, whose errors aren't in that spread.", "in_another_continuum": {"ωB97M-V in C-PCM": 0.8}}], "free_energy's_parts_kJ_per_mol": {"ωB97M-V energy in a vacuum": 625.5, "ωB97M-V SMD solvation": 558.1, "the protons' cited hydration": -1112.5, "B3LYP-D4 nuclear motion, with spin and symmetry": -53.9, "total with no outer waters": 17.1, "ωB97M-V change to the model with outer waters": 14.3, "total with 12 outer waters": 31.4}, "species": [{"species": "[Pd(C₂H₈N₂)(H₂O)₂]²⁺", "spin": "singlet", "spins_tried": ["singlet"], "coordination_number": 4, "shape": "square planar", "opposite_each_other": ["H₂O and amine N of C₂H₈N₂", "H₂O and amine N of C₂H₈N₂"], "bonds_to_the_centre": [{"donor": "amine N of C₂H₈N₂", "B3LYP-D4_lengths_Å": [2.024, 2.026], "ωB97M-V_bond_orders": [0.48, 0.48]}, {"donor": "H₂O", "B3LYP-D4_lengths_Å": [2.094, 2.096], "ωB97M-V_bond_orders": [0.25, 0.24]}], "ωB97M-V_charges_e": {"Pd": 0.93, "C₂H₈N₂": 0.72, "H₂O, on average": 0.18}, "most_positive_proton": {"on": "O", "ωB97M-V_charge_e": 0.449, "B3LYP-D4_bond_length_Å": 0.974}, "ωB97M-V_levels_eV": {"highest filled": -10.36, "lowest empty": -0.247}, "ωB97M-V_dipole_D": 2.96, "ωB97M-V_SMD_solvation_energy_kJ_per_mol": -875.3, "CCSD_T1_diagnostic": 0.0161, "B3LYP-D4_zero_point_energy_kJ_per_mol": 440.7, "symmetry_number": 2, "searched": {"relaxations by the learned potential": 528, "constitutions ranked by DFT": 19, "forms that DFT began to relax": 6}, "B3LYP-D4_harmonic_wavenumbers_cm⁻¹": "30i 89 130 157 172 187 196 290 322 387 417 456 532 554 581 604 700 735 757 763 895 898 999 1006 1069 1101 1138 1186 1269 1308 1316 1377 1427 1453 1459 1566 1568 1586 1602 3083 3084 3141 3152 3443 3446 3514 3515 3717 3720 3788 3788", "B3LYP-D4_atoms_Å": "Pd 0.000 0.000 0.000; N -0.013 1.297 1.554; C -0.448 0.590 2.794; C 0.193 -0.781 2.778; N -0.124 -1.401 1.458; H 0.945 1.653 1.662; H -0.608 2.111 1.364; H -0.158 1.168 3.684; H -1.544 0.509 2.764; H -0.176 -1.416 3.596; H 1.286 -0.701 2.854; H -1.086 -1.764 1.454; H 0.491 -2.200 1.268; O 0.073 -1.438 -1.524; O 0.125 1.483 -1.474; H -0.650 -2.090 -1.491; H 0.028 -1.039 -2.411; H -0.733 1.913 -1.642; H 0.742 2.206 -1.263", "its_clusters_with_outer_waters": [{"hydrogen_bonds_given_to_the_outer_waters": 7, "hydrogen_bonds_taken_from_them": 2, "ωB97M-V_charge_on_them_e": 0.41, "B3LYP-D4_bonds_to_the_centre_Å": {"amine N of C₂H₈N₂": [2.025, 2.036], "H₂O": [2.085, 2.09]}, "ωB97M-V_chemical_potential_less_that_with_no_outer_waters_kJ_per_mol": -19.4}], "the_first_cluster's_B3LYP-D4_atoms_Å": "Pd 0.000 0.000 0.000; N 0.196 1.125 1.686; C 0.045 0.260 2.890; C 0.692 -1.077 2.593; N 0.144 -1.548 1.297; H 1.131 1.546 1.665; H -0.489 1.897 1.730; H 0.491 0.744 3.770; H -1.032 0.132 3.070; H 0.491 -1.811 3.388; H 1.781 -0.968 2.485; H -0.838 -1.855 1.401; H 0.680 -2.335 0.906; O -0.139 -1.328 -1.601; O -0.325 1.614 -1.288; H -1.107 -1.566 -1.731; H 0.214 -1.007 -2.485; H -1.240 1.448 -1.650; H -0.365 2.519 -0.844; O 1.350 -3.504 -0.669; H 0.856 -4.331 -0.772; H 0.814 -2.830 -1.140; O -2.712 -1.787 -1.664; H -2.856 -1.909 -0.691; H -3.143 -2.541 -2.134; O -3.912 -3.882 -2.973; H -3.302 -4.380 -3.540; H -4.618 -3.593 -3.572; O -3.545 0.977 0.764; H -3.379 1.033 -0.208; H -4.503 1.084 0.866; O 1.579 1.914 -3.272; H 0.891 1.902 -2.567; H 1.315 2.627 -3.874; O -3.035 4.366 3.996; H -3.450 3.803 4.669; H -3.726 5.002 3.753; O -2.835 0.913 -1.911; H -3.383 1.268 -2.626; H -2.873 -0.075 -1.985; O -0.452 3.966 -0.133; H -1.102 3.767 0.590; H -0.881 4.622 -0.702; O -2.016 3.010 1.811; H -2.420 3.461 2.587; H -2.661 2.337 1.489; O -2.818 -1.738 1.053; H -3.094 -0.795 1.083; H -3.494 -2.237 1.565; O 0.882 -0.625 -3.934; H 0.215 -0.623 -4.638; H 1.162 0.320 -3.835; O -4.639 -3.264 2.489; H -5.481 -3.407 2.029; H -4.893 -2.877 3.342"}, {"species": "[Pd(C₂H₈N₂)(OH)(H₂O)]⁺", "spin": "singlet", "spins_tried": ["singlet"], "coordination_number": 4, "shape": "square planar", "opposite_each_other": ["H₂O and amine N of C₂H₈N₂", "OH and amine N of C₂H₈N₂"], "bonds_to_the_centre": [{"donor": "amine N of C₂H₈N₂", "B3LYP-D4_lengths_Å": [2.032, 2.074], "ωB97M-V_bond_orders": [0.45, 0.36]}, {"donor": "OH", "B3LYP-D4_lengths_Å": [1.997], "ωB97M-V_bond_orders": [0.44]}, {"donor": "H₂O", "B3LYP-D4_lengths_Å": [2.112], "ωB97M-V_bond_orders": [0.23]}], "ωB97M-V_charges_e": {"Pd": 0.9, "C₂H₈N₂": 0.6, "H₂O": 0.16, "OH": -0.66}, "most_positive_proton": {"on": "O", "ωB97M-V_charge_e": 0.443, "B3LYP-D4_bond_length_Å": 0.973}, "ωB97M-V_levels_eV": {"highest filled": -9.549, "lowest empty": 0.464}, "ωB97M-V_dipole_D": 9.31, "ωB97M-V_SMD_solvation_energy_kJ_per_mol": -317.2, "CCSD_T1_diagnostic": 0.0186, "B3LYP-D4_zero_point_energy_kJ_per_mol": 405.8, "symmetry_number": 1, "searched": {"relaxations by the learned potential": 176, "constitutions ranked by DFT": 6, "forms that DFT began to relax": 7}, "B3LYP-D4_harmonic_wavenumbers_cm⁻¹": "92 108 134 136 159 196 206 286 315 380 436 497 519 541 555 675 690 735 875 893 905 997 1005 1075 1096 1115 1172 1271 1306 1322 1378 1424 1454 1459 1576 1578 1583 3074 3077 3131 3142 3455 3459 3522 3528 3722 3797 3800", "B3LYP-D4_atoms_Å": "Pd 0.000 0.000 0.000; N -1.881 0.001 0.768; C -1.876 0.679 2.096; C -0.963 1.885 2.000; N 0.348 1.424 1.467; H -2.487 0.509 0.114; H -2.266 -0.946 0.843; H -1.491 -0.039 2.835; H -2.897 0.967 2.384; H -0.842 2.372 2.979; H -1.373 2.620 1.292; H 0.898 0.985 2.213; H 0.902 2.218 1.133; O 1.982 0.032 -0.727; O -0.357 -1.388 -1.391; H 2.307 0.924 -0.942; H 2.050 -0.477 -1.554; H -1.270 -1.705 -1.335", "its_clusters_with_outer_waters": [{"hydrogen_bonds_given_to_the_outer_waters": 5, "hydrogen_bonds_taken_from_them": 3, "ωB97M-V_charge_on_them_e": 0.04, "B3LYP-D4_bonds_to_the_centre_Å": {"amine N of C₂H₈N₂": [2.028, 2.047], "OH": [2.041], "H₂O": [2.102]}, "ωB97M-V_chemical_potential_less_that_with_no_outer_waters_kJ_per_mol": -12.2}], "the_first_cluster's_B3LYP-D4_atoms_Å": "Pd 0.000 0.000 0.000; N -1.847 -0.268 0.794; C -1.726 -0.926 2.123; C -0.535 -0.309 2.830; N 0.630 -0.373 1.911; H -2.260 0.679 0.890; H -2.464 -0.802 0.175; H -1.562 -2.001 1.958; H -2.654 -0.798 2.701; H -0.317 -0.831 3.775; H -0.733 0.749 3.057; H 1.043 -1.318 1.923; H 1.361 0.297 2.208; O 1.968 0.264 -0.689; O -0.723 0.398 -1.866; H 2.301 1.172 -0.416; H 1.954 0.268 -1.690; H -1.478 -0.176 -2.065; O 1.469 0.360 -3.282; H 1.610 -0.445 -3.832; H 0.537 0.313 -2.912; O 1.950 2.940 -4.013; H 2.902 3.048 -4.155; H 1.825 1.977 -3.818; O -2.719 2.518 0.911; H -3.666 2.698 0.817; H -2.328 2.732 0.028; O -1.452 2.895 -1.502; H -1.224 1.934 -1.710; H -2.005 3.203 -2.236; O 1.776 -3.176 1.630; H 1.124 -3.344 0.916; H 2.518 -2.717 1.180; O -0.163 -3.434 -0.414; H -0.292 -2.482 -0.573; H 0.213 -3.767 -1.245; O 4.661 -0.187 2.588; H 5.538 0.175 2.390; H 4.404 -0.696 1.782; O 1.077 4.028 -1.614; H 1.404 3.702 -2.487; H 0.161 3.667 -1.548; O 3.702 -1.562 0.406; H 3.113 -0.922 -0.063; H 4.325 -1.886 -0.261; O 1.942 -1.880 -4.846; H 2.397 -2.582 -4.355; H 1.128 -2.299 -5.167; O 2.703 2.697 0.029; H 3.603 2.949 -0.228; H 2.091 3.248 -0.542; O 2.603 1.678 2.664; H 2.624 2.119 1.790; H 3.383 1.076 2.659"}], "notes_on_the_results": {"doubts": ["[Pd(C₂H₈N₂)(H₂O)₂]²⁺: In a cluster with outer waters: It has an imaginary wavenumber of 111i cm⁻¹, which was counted as real, so it may not be a minimum."]}, "run_times": ["a search by a learned potential (OrbMol-v2, with a cheap continuum), with single points by B3LYP-D4 in C-PCM water in PySCF, 2 runs (3 to 22 atoms): 18 to 201 s each on 8 vCPUs (AMD EPYC).", "relaxation of the likeliest forms by B3LYP-D4 in C-PCM water, in PySCF, 4 runs (19 to 22 atoms): 89 to 618 s each on 8 vCPUs (AMD EPYC).", "a search by a learned potential (OrbMol-v2, with a cheap continuum), with single points and forces by B3LYP-D4 in C-PCM water in PySCF, 3 runs (21 to 25 atoms): 203 to 368 s each on 8 vCPUs (AMD EPYC, Intel Xeon).", "relaxation of the likeliest forms by B3LYP-D4 in C-PCM water, in PySCF (3 atoms): 17 s on 4 vCPUs (AMD EPYC).", "vibrations by B3LYP-D4 in C-PCM water, in PySCF (3 atoms): 5 s on 4 vCPUs (AMD EPYC).", "def2-TZVPD single points in PySCF, in four functionals in SMD water, and in ωB97M-V also in C-PCM and a vacuum, 8 runs (3 to 19 atoms): 11 to 501 s each on 4 vCPUs (AMD EPYC, Intel Xeon).", "vibrations by B3LYP-D4 in C-PCM water, in PySCF, 3 runs (18 to 19 atoms): 193 to 311 s each on 16 vCPUs (AMD EPYC).", "a search of outer waters by a learned potential (OrbMol-v2, with a cheap continuum), 2 runs (54 to 55 atoms): 724 to 732 s each on 32 vCPUs (AMD EPYC, Intel Xeon).", "relaxation with outer waters by B3LYP-D4 in C-PCM water, in PySCF, 2 runs (54 to 55 atoms): 571 to 729 s each on 16 vCPUs (AMD EPYC).", "vibrations with outer waters by B3LYP-D4 in C-PCM water, in PySCF, 4 runs (54 to 55 atoms): 1,488 to 2,355 s each on 32 vCPUs (AMD EPYC).", "def2-TZVPD single points in PySCF, in three functionals in SMD water, 2 runs (54 to 55 atoms): 1,073 to 1,313 s each on 16 vCPUs (AMD EPYC, Intel Xeon)."]}